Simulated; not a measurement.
{"formula": "KNiH9C2O10", "space_group": "P-1", "property": "electric field gradients and quadrupole couplings", "method": {"name": "r²SCAN+U (U = 2.4 eV on Ni)", "program": "our DFT code", "known_error": "In our tests on 74 crystals, none a known magnet or with a U, 83 quadrupole couplings lay typically 10% from the measured ones, but small ones can be far off, and in four salts with nearly degenerate d orbitals Fe's Mössbauer splittings were mostly 1.6 to 3 times too large."}, "notes": ["The gradients are for atoms at rest. Vzz is the tensor's principal value of largest size. A coupling is the size of eQVzz/h, for the isotope's tabulated quadrupole moment Q (Stone, IAEA, INDC(NDS)-0833, 2021). A site's number counts its element's sites in the structure's order.", "The gradient at Ni is less sure than the known error says. In our repeats of gradients over 0.3 × 10²¹ V/m² that passed our other checks, our DFT code's and VASP's sizes differed by over a quarter at 17 of 48 sites of Ni and 12 of 44 of Ir, against 4% of all others.", "The gradients are those of the magnetic state, whose order, uneven filling of the orbitals or slight distortion can give a site a gradient or an asymmetry that the structure's symmetry forbids. Where it makes a site's atoms differ, the largest is given. An NQR line leaves out the hyperfine field of that order, which would split it.", "Our tests had no ²H. Where water or a CH₃, NH₃ or NH₄ group turns, a measured coupling is an average, and can be far smaller.", "The remaining notes are on the crystal's structure and ground state.", "In our tests on oxides of divalent Mn or Ni, the gap in r²SCAN with a U was mostly too narrow, by up to 1.8 eV.", "r²SCAN+U can choose the wrong magnetic order, or give one to a crystal that really has none."], "caution": "Some of these results are doubtful; see the notes after them.", "structure": {"cell": {"a": 5.335, "b": 6.618, "c": 6.928, "alpha": 63.34, "beta": 90.42, "gamma": 72.32}, "sites": [["K", "1a", 0, 0, 0], ["Ni", "1h", 0.5, 0.5, 0.5], ["H", "1c", 0, 0.5, 0], ["H", "2i", -0.0076, 0.3398, 0.4243], ["H", "2i", 0.1997, 0.7941, 0.5956], ["H", "2i", 0.3641, 0.2536, 0.8734], ["H", "2i", 0.4238, 0.0855, 0.7559], ["C", "2i", 0.3695, 0.3086, 0.2053], ["O", "2i", 0.1381, 0.7321, 0.504], ["O", "2i", 0.1998, 0.3279, 0.0536], ["O", "2i", 0.2831, 0.4387, 0.2983], ["O", "2i", 0.3945, 0.8386, 0.7497], ["O", "2i", 0.4694, 0.2117, 0.7721]], "relaxed_in": "r²SCAN+U (U = 2.4 eV on Ni)", "starting_structure": "a calculated one from the Open Quantum Materials Database"}, "values": {"sites": {"K": {"Vzz_1e21_V_per_m2": -1.89, "asymmetry": 0.99, "isotope": "39K", "quadrupole_coupling_size_MHz": 2.76, "highest_NQR_line_MHz": 1.59}, "Ni": {"Vzz_1e21_V_per_m2": 0.94, "asymmetry": 0.77, "isotope": "61Ni", "quadrupole_coupling_size_MHz": 3.68, "highest_NQR_line_MHz": 2.01}, "H1": {"Vzz_1e21_V_per_m2": -0.32, "asymmetry": 0.84, "isotope": "2H", "quadrupole_coupling_size_MHz": 0.022, "highest_NQR_line_MHz": 0.021}, "H2": {"Vzz_1e21_V_per_m2": 3.65, "asymmetry": 0.1, "isotope": "2H", "quadrupole_coupling_size_MHz": 0.252, "highest_NQR_line_MHz": 0.196}, "H3": {"Vzz_1e21_V_per_m2": 2.81, "asymmetry": 0.13, "isotope": "2H", "quadrupole_coupling_size_MHz": 0.194, "highest_NQR_line_MHz": 0.152}, "H4": {"Vzz_1e21_V_per_m2": 3.11, "asymmetry": 0.14, "isotope": "2H", "quadrupole_coupling_size_MHz": 0.215, "highest_NQR_line_MHz": 0.169}, "H5": {"Vzz_1e21_V_per_m2": 3.05, "asymmetry": 0.14, "isotope": "2H", "quadrupole_coupling_size_MHz": 0.211, "highest_NQR_line_MHz": 0.166}, "C": {"Vzz_1e21_V_per_m2": 2.86, "asymmetry": 0.37}, "O1": {"Vzz_1e21_V_per_m2": -12.0, "asymmetry": 0.89, "isotope": "17O", "quadrupole_coupling_size_MHz": 7.45, "highest_NQR_line_MHz": 2.01}, "O2": {"Vzz_1e21_V_per_m2": 12.1, "asymmetry": 0.13, "isotope": "17O", "quadrupole_coupling_size_MHz": 7.47, "highest_NQR_line_MHz": 2.23}, "O3": {"Vzz_1e21_V_per_m2": 12.0, "asymmetry": 0.79, "isotope": "17O", "quadrupole_coupling_size_MHz": 7.4, "highest_NQR_line_MHz": 2.03}, "O4": {"Vzz_1e21_V_per_m2": 11.4, "asymmetry": 0.98, "isotope": "17O", "quadrupole_coupling_size_MHz": 7.04, "highest_NQR_line_MHz": 1.87}, "O5": {"Vzz_1e21_V_per_m2": -12.9, "asymmetry": 0.74, "isotope": "17O", "quadrupole_coupling_size_MHz": 8.0, "highest_NQR_line_MHz": 2.21}}}, "ground_state": {"method": "r²SCAN+U", "program": "our DFT code", "energy_above_hull_meV_per_atom": 0, "magnetic_order": "ferromagnetic", "kind_of_order_is_decided_in_this_method": false}, "notes_on_the_results": {"notes": ["Where the asymmetry is near 1, Vzz's sign and axis say little.", "The remaining notes are on the crystal's structure and ground state.", "The magnetic order is undecided, since the lowest states are too close to rank with confidence.", "The gap depends on the order: in r²SCAN+U and on the same k-points, another state, with opposed spins and no net moment, has a gap that is 0.13 eV wider."]}, "run_times": {"this_property": ["Our DFT code, r²SCAN+U single point with electric field gradients (23 atoms, 210 k-points, spin-polarised): 34 s on 16 vCPUs (AMD EPYC)."]}}